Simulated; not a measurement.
{"formula": "Na3Ba3As2P", "space_group": "P-62m", "property": "spin–orbit splittings at the band edges", "method": {"name": "r²SCAN with spin–orbit coupling", "program": "dft", "known_error": "In our tests on 11 semiconductors with no atom heavier than tellurium, r²SCAN's split-off energies were typically 5% under the measured ones (in Carrier and Wei, arXiv:cond-mat/0403409), while its gaps are usually too narrow, and its spin splittings have had only one test against measurement (Sakano et al., arXiv:1205.3005)."}, "notes": ["The bands, and so the gap, were made self-consistent with spin–orbit coupling, with no atom moved.", "The remaining notes are on the crystal's structure and ground state.", "The gap in r²SCAN+rVV10 is typically 20 to 30% too narrow, by our tests."], "structure": {"cell": {"a": 8.016, "c": 4.739}, "sites": [["Na", "3f", 0.2387, 0, 0], ["Ba", "3g", 0.5903, 0, 0.5], ["As", "2c", "1/3", "2/3", 0], ["P", "1b", 0, 0, 0.5]], "relaxed_in": "r²SCAN+rVV10", "starting_structure": "a calculated one, made by putting other elements into a structure from the Materials Project or the Crystallography Open Database and relaxing it with the learned potential PET-OMat"}, "values": {"r²SCAN_gap_without_the_coupling_eV": 1.2, "r²SCAN_gap_with_the_coupling_eV": 1.18, "valence_top_at": "Γ", "conduction_bottom_at": "Γ", "valence_spin_splitting_meV": 0, "valence_spin_splitting_coefficient_α_eV_Å": "under 0.05", "conduction_spin_splitting_meV": 0, "conduction_spin_splitting_coefficient_α_eV_Å": "under 0.05"}, "ground_state": {"method": "r²SCAN+rVV10", "program": "dft", "energy_above_hull_meV_per_atom": 5, "magnetic_order": "none"}, "notes_on_the_results": {"notes": ["Without the coupling, neither edge is a threefold level that lies clear of the other bands, so no split-off energy is given.", "Spins at the valence edge: the band's two branches lie within 1 meV of each other. Near Γ they have no splitting that is linear in k, or one with a coefficient under 0.05 eV Å.", "Spins at the conduction edge: the band's two branches lie within 1 meV of each other. Near Γ they have no splitting that is linear in k, or one with a coefficient under 0.05 eV Å."]}, "run_times": {"this_property": ["r²SCAN single point, 2 runs (9 atoms): 11 s (45 k-points) and 21 s (200 k-points) on 4 vCPUs (Intel Xeon).", "r²SCAN single point with band energies, 2 runs (9 atoms, 45 k-points): 5 s (bands at 3 k-points) and 17 s (bands at 49 k-points) on 4 vCPUs.", "r²SCAN+SOC single point with band energies (9 atoms, 45 k-points, with a search for the band edges over many further k-points): 35 s on 16 vCPUs (Intel Xeon).", "Together these used 13 vCPU-minutes."]}}